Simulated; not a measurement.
{"formula": "C12H8Cl2N2", "space_group": "P2_1/c", "property": "band gap", "method": {"name": "HSE06, without phonons or spin–orbit coupling, but for the values that name the coupling", "program": "dft", "known_error": ""}, "notes": ["Coordinates of k are in the reciprocal axes of the conventional cell."], "structure": {"cell": {"a": 12.653, "b": 3.739, "c": 11.494, "beta": 105.97}, "sites": [["C", "4e", 0.1176, 0.0143, 0.4456], ["C", "4e", 0.1392, 0.1417, 0.3402], ["C", "4e", 0.2018, 0.6349, 0.0387], ["C", "4e", 0.2451, 0.1211, 0.328], ["C", "4e", 0.3059, 0.6544, 0.0231], ["C", "4e", 0.3292, 0.5303, 0.9186], ["H", "4e", 0.0731, 0.2593, 0.2698], ["H", "4e", 0.1837, 0.7341, 0.1195], ["H", "4e", 0.2633, 0.2235, 0.2474], ["H", "4e", 0.4116, 0.5516, 0.9088], ["N", "4e", 0.0081, 0.0459, 0.4505], ["Cl", "4e", 0.4124, 0.6627, 0.6373]], "relaxed_in": "r²SCAN+rVV10", "starting_structure": "a measured one from the Crystallography Open Database"}, "values": {"band_gap_eV": 2.75, "gap_type": "indirect", "valence_top_at": "Γ", "conduction_bottom_at": "zone-boundary point k = (0.5, 0.5, 0)", "least_direct_gap_eV": 3.13, "least_direct_gap_at": "zone-boundary point k = (0.5, 0, 0)", "band_gap_with_spin_orbit_eV": 2.75}, "ground_state": {"method": "r²SCAN+rVV10", "program": "dft", "energy_above_hull_meV_per_atom": 391, "band_gap_eV": 2.02, "magnetic_order": "none"}, "notes_on_the_results": {"notes": ["Spin–orbit coupling doesn't change the gap in r²SCAN on this structure, and so is taken not to change HSE06's."]}, "run_times": {"this_property": ["HSE06 single point with band energies (48 atoms, 18 k-points, bands at 8 k-points): 33 s on 16 vCPUs (AMD EPYC).", "r²SCAN single point (48 atoms, 18 k-points): 13 s on 4 vCPUs (AMD EPYC).", "r²SCAN single point (48 atoms, 72 k-points): 12 s on 16 vCPUs (AMD EPYC).", "r²SCAN single point with band energies, 3 runs (48 atoms, 18 k-points): from 9 s (bands at 15 k-points) to 15 s (bands at 72 k-points) on 16 vCPUs (AMD EPYC), summing to 34 s.", "r²SCAN+SOC single point with band energies (48 atoms, 18 k-points, with a search for the band edges over many further k-points): 24 s on 16 vCPUs (AMD EPYC).", "Together these used 28 vCPU-minutes.", "Of these, the runs added for a study of the band edges with spin–orbit coupling (methods run: r²SCAN, r²SCAN+SOC) used 20 vCPU-minutes.", "A calculation may also rest on runs that weren't added for it."]}}